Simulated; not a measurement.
{"formula": "Bi4Sb3Te", "space_group": "Pm", "property": "surface energy and work function", "of": {"face": "(1 0 0)", "terminations": ["SbTe0.5 (out of SbTe), with Bi at 1.62 Å beneath it as cut", "0.5 Te (out of SbTe), with 2 Bi at 2.14 Å beneath it as cut"]}, "method": {"name": "r²SCAN+rVV10 on a slab", "program": "dft", "known_error": "In our r²SCAN tests, work functions were 0.2 eV too low on average and up to 0.7 (37 faces of 16 crystals), and five elements' mean surface energies within 21% of measurement; compounds' are untested."}, "notes": ["The surface stress is rough: in our test on one face of a metal, it went from 0.8 to 1.9 N/m with the mesh and the thickness.", "The cut shares one plane's atoms unevenly between the two sides, and a face that ends in a whole plane can have very different values.", "The cut breaks 8.6 Bi–Sb (3.38 to 3.40 Å) and 8.6 Bi–Te (3.13 to 3.37 Å) bonds per nm², for the two new faces together.", "The slab's two sides differ, so its energy and stress are their means, and any pair of numbers is in the order of the terminations.", "The slab is bare and stoichiometric. A learned potential (PET-OMat) chose its cut and starting positions, from which r²SCAN+rVV10 relaxed it, with its middle held. A reconstruction may have been missed, and no other thickness was tried.", "The values leave out spin–orbit coupling."], "values": {"mean_surface_energy_J_per_m2": 0.42, "work_function_eV": [4.61, 4.33], "mean_tensile_surface_stress_averaged_over_directions_N_per_m": 1.0, "outer_atoms_move_out_from_slab_middle_A": [{"Te": -0.12, "Sb": 0.07}, {"Te": -0.17}]}, "structure": {"cell": {"a": 7.84, "b": 4.398, "c": 7.951, "beta": 108.22}, "sites": [["Bi", "1a", 0, 0, 0], ["Bi", "1a", 0.486, 0, 0.4861], ["Bi", "1b", 0.0053, 0.5, 0.5115], ["Bi", "1b", 0.4986, 0.5, 0.0177], ["Sb", "1a", 0.2166, 0, 0.7473], ["Sb", "1a", 0.7163, 0, 0.2472], ["Sb", "1b", 0.2201, 0.5, 0.2475], ["Te", "1b", 0.7153, 0.5, 0.747]], "relaxed_in": "r²SCAN+rVV10", "starting_structure": "a calculated one from the Alexandria database", "slab": {"atoms": 32, "thickness_A": 14.9, "surface_cell": {"a": 7.95, "b": 8.8, "gamma": 90.0}}}, "ground_state": {"method": "r²SCAN+rVV10", "program": "dft", "energy_above_hull_meV_per_atom": 53, "magnetic_order": "none"}, "notes_on_the_results": {"notes": ["Another cut of this face gives 0.37 J/m², as the mean of its two sides."]}, "run_times": {"this_property": ["The learned potential PET-OMat, first guess at the structure, which DFT may not use (8 atoms): 14 s on 4 vCPUs (AMD EPYC).", "The learned potential PET-OMat, screening and relaxations of candidate slabs, 3 runs (at most 112 atoms): from 48 s (1 face) to 2.7 min (13 faces) on 16 vCPUs (AMD EPYC), summing to 4.4 min.", "r²SCAN+rVV10 relaxation in a fixed cell, 7 runs (cell with vacuum): from 32 s (16 atoms, 45 k-points, 6 steps) to 91 s (24 atoms, 36 k-points, 6 steps) on 16 vCPUs (AMD EPYC), summing to 6.9 min.", "r²SCAN+rVV10 single point, 11 runs: from 26 s (16 atoms, 91 k-points, cell with vacuum) to 66 s (32 atoms, 49 k-points, cell with vacuum) on 16 vCPUs, summing to 7.5 min.", "Together these used 5.0 vCPU-hours.", "These runs were for 7 cuts of its faces together."]}}